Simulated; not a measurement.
{"formula": "NdNi2Sb2", "space_group": "P4/nmm", "property": "Mössbauer parameters", "of": {"nucleus": "121Sb"}, "method": {"name": "r²SCAN", "program": "our DFT code", "known_error": "In our tests its isomer shifts missed 16 measured ones by 0.5 mm/s on average, and its quadrupole couplings missed 83 measured ones of various elements, three of them Sb's, by 10% in the median."}, "notes": ["The parameters are for atoms at rest. Velocities are for the γ ray of 37.13 keV. The coupling is eQVzz, for the ground level's tabulated quadrupole moment Q of −543 mb (Stone, IAEA, INDC(NDS)-0833, 2021). A site's number counts its element's sites in the structure's order.", "The isomer shift is against InSb, from the density at the nucleus by a straight line that is fitted to the measured shifts of 16 sites. In our tests that line put InSb itself at +0.47 mm/s, and not at zero. How well it ranks similar crystals hasn't been tested. Any hyperfine field from the 4f moments of Nd is left out.", "Spin–orbit coupling is left out, which can move the gradients at and beside Sb. In our tests it moved some heavy elements' by next to nothing, and Bi's in Bi₂Se₃ by over half.", "The remaining notes are on the crystal's structure and ground state.", "Nd is calculated as trivalent, with its 4f electrons held in the core, so their moment and levels are left out. Its PAW file is pslibrary's, regenerated with an added f projector that was set by agreement with VASP.", "The ground state's values with spin–orbit coupling are our DFT code's without it, plus the changes that VASP finds in r²SCAN, since our DFT code can't add it with our PAW files that hold 4f electrons in the core."], "caution": "The crystal's structure or ground state is in some doubt; see the notes after the results.", "values": {"sites": {"Sb1": {"isomer_shift_mm_per_s": 0.26, "quadrupole_coupling_mm_per_s": 7.82, "Vzz_1e21_V_per_m2": -17.8, "asymmetry": 0, "Vzz_axis": "along c"}, "Sb2": {"isomer_shift_mm_per_s": 2.35, "quadrupole_coupling_mm_per_s": 0}}, "mean_isomer_shift_mm_per_s": 1.3}, "structure": {"origin_choice": 2, "cell": {"a": 4.454, "c": 9.955}, "sites": [["Nd", "2c", 0.25, 0.25, 0.2385], ["Ni", "2a", 0.75, 0.25, 0], ["Ni", "2c", 0.25, 0.25, 0.6228], ["Sb", "2b", 0.75, 0.25, 0.5], ["Sb", "2c", 0.25, 0.25, 0.8742]], "relaxed_in": "r²SCAN", "starting_structure": "a calculated one from the Materials Project"}, "ground_state": {"method": "r²SCAN", "program": "our DFT code", "energy_above_hull_meV_per_atom": 0, "magnetic_order_without_4f_moments": "none"}, "notes_on_the_results": {"notes": ["By Löwdin's projections, Sb1's valence shell holds 1.64 s and 3.53 p electrons, of which the p orbital along the axis of Vzz holds 1.33 electrons, and the two across it 1.10 each on average; Sb2's valence shell holds 1.55 s and 3.80 p electrons. These counts move charge from anions to cations, so they compare only between sites with like neighbours, and to about 0.03 electron. In our tests such counts followed large changes of a gradient, but not always those of about 10%. In a few test crystals an s electron was worth about −19 mm/s of shift, and a p electron +1.", "The remaining notes are on the crystal's structure and ground state.", "Learned potentials relaxed some other structures of this formula and put them higher, and DFT didn't calculate them, so one may still be lower."]}, "run_times": {"this_property": ["Our DFT code, r²SCAN single point with electric field gradients, 2 runs (10 atoms): 16 s (968 k-points) and 36 s (1,944 k-points) on 16 vCPUs (AMD EPYC).", "Our DFT code, r²SCAN single point (10 atoms, 432 k-points): 40 s on 4 vCPUs (AMD EPYC).", "Together these used 17 vCPU-minutes."]}}